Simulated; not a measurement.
{"material": "HfO2 with La on 6.25% of the cation sites, Si on 3.12% of the cation sites and compensating vacancies on 1.56% of the O sites, stress-free", "wanted": "its permittivity, stiffness and piezoelectric constants", "series": ["Fluorite oxides with 2 La on cation sites, 1 Si on cation sites and 1 anion vacancy, in a cell of 32 formula units, stress-free: the host changes", "HfO2 with 2 X on cation sites, 1 Si on cation sites and 1 anion vacancy, in a cell of 32 formula units, stress-free: the element X changes", "HfO2 with 2 La on cation sites, 1 X on cation sites and 1 anion vacancy, in a cell of 32 formula units, stress-free: the element X changes", "HfO2 with 2n La on cation sites, n Si on cation sites and n anion vacancies, in a cell of 32 formula units, stress-free: the number n changes"], "method": "Plane-wave PAW DFT in our DFT code, at 0 K, in a neutral periodic cell of 32 formula units, Hf29La2SiO63, with a smooth cutoff centred at 570 eV (510 in HSE06). Structures were searched with the learned potential PET-MAD, and relaxed on the forces of r²SCAN+rVV10. The cations are in one fixed quasi-random arrangement. Vacancies and guest anions are on the lowest sites that a search of each stress-free phase found. The search for the tetragonal phase leans against forms in which Hf and Zr lose their eighth bond, so such a form can lie lower. The cell's edges are relaxed and its angles held, but for the monoclinic one. Values in r²SCAN, PBEsol, LDA and HSE06 are each relaxed again in that functional, on its own lattice. Gaps are between the last filled and the first empty level on four k-points that include Γ, after a search for lower electronic states. Optical permittivities and Born charges are by perturbation theory, on k-points that our DFT code refines. The ions' harmonic response, the stiffness and the Berry phases are by finite differences on the k-point (¼, ¼, ¼), and in HSE06 on those four points.", "definitions": "Permittivities are relative and at fixed strain, stiffnesses are at fixed field, and piezoelectric constants are the proper ones. All are those of one domain, with no part from moving walls, hopping defects or a change of phase. Axes 1, 2 and 3 are x, y and z, which lie along or near each cell's a, b and c. In the polar phase a is the long axis, and c points along the polarisation as counted from the fluorite structure. The tetragonal phase has a cell like the fluorite's, and its fourfold axis is that of its largest shift, which is usually a. d33f is along c, with the plane across it clamped. A mean is a third of the trace. The effective polar frequency is that at which one vibration with all the Born charges' strength would give the ions' part of the permittivity. The shifts are means along axis 3, for a field or a strain along it, and linearity is tested only there. Coordinations are Hoppe's effective ones.", "known_errors": ["Mean errors of r²SCAN+rVV10 against measurements at room temperature, with marks that were set beforehand: monoclinic and polar fluorites' static permittivity, 17% on 4 values (mark 25%); bulk yttria-stabilised zirconia's static permittivity, 21% on 4 values (mark 20%) and 44% on 1 change with doping, which misses; doped tetragonal and cubic films' static permittivity, 41% on 6 values (mark 25%), which misses; yttria-stabilised zirconia's optical permittivity, 9% on 1 value (mark 10%).", "For HfO2 and its alloys alone, the sizes were off by these amounts: static permittivity −31 to +145% (8 values).", "For ZrO2 and its alloys alone, the sizes were off by these amounts: static permittivity −11 to +27% (6 values); optical permittivity +9% (1 value).", "Laboratories differ by up to about half on these permittivities. Stiffnesses, piezoelectric constants, strained films and uncompensated vacancies weren't checked against measurements.", "Against denser k-meshes, in one or two doped cells, the semilocal permittivities, stiffnesses and e33 moved by 0.2% at most, and the shears' e by under 2%, but the one k-point splits tetragonal HfO2's two equal principal values by up to 6%.", "In 16 polar cells VASP, along our DFT code's patterns of shifts, differed on average by 2.9% in the ions' part of ε33, 3.7% in e33 and 0.6% in C33.", "In 3 doped hafnias, the standard deviation between two or three quasi-random arrangements was 0 to 2% in the monoclinic phase's mean static permittivity, 1 to 5% in the polar one's, 18 to 39% in the tetragonal one's and 7 to 43% in e33.", "In 5 doped zirconias, the standard deviation between two or three quasi-random arrangements was 0 to 1% in the monoclinic phase's mean static permittivity, 1 to 10% in the polar one's, 2 to 7% in the tetragonal one's and 3 to 32% in e33."], "doubts": ["Some of these results are doubtful; see the notes after them."], "phases": {"polar orthorhombic (Pca2₁)": {"mean_static_permittivity": {"r²SCAN+rVV10": 22.3, "r²SCAN": 23.1, "PBEsol": 23.7, "LDA": 22.5, "HSE06": 22.5}, "static_permittivity_11_22_33": {"r²SCAN+rVV10": [19.1, 24.4, 23.3], "r²SCAN": [19.6, 25.6, 24.2], "PBEsol": [20.3, 26.3, 24.5], "LDA": [19.3, 24.7, 23.4], "HSE06": [19.0, 24.5, 23.9]}, "mean_optical_permittivity": {"r²SCAN+rVV10": 4.63, "r²SCAN": 4.61, "PBEsol": 5.03, "LDA": 5.05, "HSE06": 4.32}, "e33_C_per_m2": {"r²SCAN+rVV10": -1.22, "r²SCAN": -1.15, "PBEsol": -1.15, "LDA": -1.27, "HSE06": -1.2}, "e31_C_per_m2": {"r²SCAN+rVV10": -1.29, "r²SCAN": -1.65, "PBEsol": -1.21, "LDA": -0.81, "HSE06": -1.77}, "e32_C_per_m2": {"r²SCAN+rVV10": -1.19, "r²SCAN": -1.24, "PBEsol": -1.14, "LDA": -1.09, "HSE06": -1.24}, "e15_C_per_m2": {"r²SCAN+rVV10": -0.12, "r²SCAN": -0.2, "PBEsol": -0.09, "LDA": 0.01, "HSE06": -0.22}, "e24_C_per_m2": {"r²SCAN+rVV10": 0.68, "r²SCAN": 0.65, "PBEsol": 0.73, "LDA": 0.8, "HSE06": 0.56}, "d33_pm_per_V": {"r²SCAN+rVV10": -2.0, "r²SCAN": -1.4, "PBEsol": -1.9, "LDA": -2.6, "HSE06": -1.5}, "d31_pm_per_V": {"r²SCAN+rVV10": -2.3, "r²SCAN": -4.0, "PBEsol": -2.1, "LDA": -0.3, "HSE06": -4.7}, "d32_pm_per_V": {"r²SCAN+rVV10": -1.6, "r²SCAN": -1.4, "PBEsol": -1.6, "LDA": -1.8, "HSE06": -1.2}, "d15_pm_per_V": {"r²SCAN+rVV10": -1.3, "r²SCAN": -2.6, "PBEsol": -1.0, "LDA": 0.4, "HSE06": -3.0}, "d24_pm_per_V": {"r²SCAN+rVV10": 8.6, "r²SCAN": 8.5, "PBEsol": 10.1, "LDA": 10.4, "HSE06": 7.4}, "d33f_pm_per_V": {"r²SCAN+rVV10": -3.29, "r²SCAN": -3.12, "PBEsol": -3.22, "LDA": -3.41, "HSE06": -3.2}, "C11_C22_C33_GPa": {"r²SCAN+rVV10": [341, 380, 379], "r²SCAN": [314, 375, 378], "PBEsol": [327, 364, 365], "LDA": [363, 385, 382], "HSE06": [302, 379, 382]}, "C23_C13_C12_GPa": {"r²SCAN+rVV10": [135, 120, 141], "r²SCAN": [132, 110, 128], "PBEsol": [131, 119, 137], "LDA": [142, 136, 156], "HSE06": [130, 102, 122]}, "C44_C55_C66_GPa": {"r²SCAN+rVV10": [85, 76, 111], "r²SCAN": [83, 69, 106], "PBEsol": [78, 70, 105], "LDA": [82, 78, 114], "HSE06": [84, 66, 105]}, "Hill_bulk_and_shear_moduli_GPa": {"r²SCAN+rVV10": [210, 99], "r²SCAN": [199, 96], "PBEsol": [203, 93], "LDA": [222, 99], "HSE06": [195, 95]}, "gap_eV": {"r²SCAN+rVV10": 4.44, "r²SCAN": 4.51, "PBEsol": 3.95, "LDA": 3.9, "HSE06": 5.65}, "lattice_constants_A": {"r²SCAN+rVV10": [5.268, 5.061, 5.087], "r²SCAN": [5.287, 5.073, 5.101], "PBEsol": [5.263, 5.06, 5.085], "LDA": [5.212, 5.019, 5.042], "HSE06": [5.286, 5.076, 5.102]}, "what_explains_them_in_r²SCAN+rVV10": {"volume_per_cation_site_A3": 33.91, "density_g_per_cm3": 9.932, "by_element": {"La": {"coordination": 6.8, "bond_A": 2.383, "bader_charge_e": 2.15, "mean_born_charge_e": 4.3, "shift_against_O_pm_per_MV_per_cm": 0.98, "shift_against_O_pm_per_percent_of_strain": -2.0}, "Hf": {"coordination": 6.6, "bond_A": 2.127, "bader_charge_e": 2.73, "mean_born_charge_e": 5.17, "shift_against_O_pm_per_MV_per_cm": 0.79, "shift_against_O_pm_per_percent_of_strain": -0.85}, "Si": {"coordination": 4.8, "bond_A": 1.752, "bader_charge_e": 3.27, "mean_born_charge_e": 3.81, "shift_against_O_pm_per_MV_per_cm": 0.67, "shift_against_O_pm_per_percent_of_strain": -0.99}, "O": {"coordination": 3.2, "bond_A": 2.107, "bader_charge_e": -1.38, "mean_born_charge_e": -2.58}}, "largest_shear_stress_that_the_held_shape_leaves_GPa": 1.8, "anions'_mean_polar_shift_A": 0.243, "vacancies'_and_guest_anions'_sites": [{"what": "anion vacancy", "bonded_sites": ["Hf", "Hf", "Si"], "nearest_dopant_A": 2.0}], "effective_polar_frequency_per_cm": 293, "ions'_part_of_the_permittivity_33": {"linear": 18.7, "between fields of ±1 MV/cm": 18.8}, "with_the_ions_clamped": {"e33_C_per_m2": 0.54, "C33_GPa": 439}, "ions'_part_of_e33_C_per_m2": {"linear": -1.76, "between strains of ±0.5%": -1.76}}}, "tetragonal (P4₂/nmc)": {"mean_static_permittivity": {"r²SCAN+rVV10": 84.8, "r²SCAN": 37.1, "PBEsol": 66.9, "LDA": 33.0, "HSE06": 33.2}, "static_permittivity's_principal_values": {"r²SCAN+rVV10": [21.7, 43.6, 189.1], "r²SCAN": [22.4, 36.6, 52.4], "PBEsol": [23.6, 50.3, 126.9], "LDA": [26.1, 28.9, 43.9], "HSE06": [22.2, 34.0, 43.4]}, "mean_optical_permittivity": {"r²SCAN+rVV10": 4.66, "r²SCAN": 4.62, "PBEsol": 5.06, "LDA": 5.09, "HSE06": 4.34}, "gap_eV": {"r²SCAN+rVV10": 4.82, "r²SCAN": 4.91, "PBEsol": 4.32, "LDA": 4.26, "HSE06": 6.08}, "lattice_constants_A": {"r²SCAN+rVV10": [5.177, 5.108, 5.082], "r²SCAN": [5.204, 5.126, 5.104], "PBEsol": [5.168, 5.106, 5.08], "LDA": [5.071, 5.093, 5.05], "HSE06": [5.199, 5.127, 5.107]}, "share_of_Hf_and_Zr_with_eight_bonds_of_those_that_vacancies_allow": {"r²SCAN+rVV10": 0.63, "r²SCAN": 0.47, "PBEsol": 0.63, "LDA": 0.59, "HSE06": 0.47}, "no_value": {"r²SCAN+rVV10": "It's unstable against some strain, so nothing that rests on its stiffness is given."}, "what_explains_them_in_r²SCAN+rVV10": {"volume_per_cation_site_A3": 33.6, "density_g_per_cm3": 10.024, "by_element": {"La": {"coordination": 7.6, "bond_A": 2.42, "bader_charge_e": 2.15, "mean_born_charge_e": 4.26, "shift_against_O_pm_per_MV_per_cm": 4.84}, "Hf": {"coordination": 6.5, "bond_A": 2.132, "bader_charge_e": 2.73, "mean_born_charge_e": 5.21, "shift_against_O_pm_per_MV_per_cm": 3.12}, "Si": {"coordination": 4.0, "bond_A": 1.659, "bader_charge_e": 3.3, "mean_born_charge_e": 3.7, "shift_against_O_pm_per_MV_per_cm": 0.6}, "O": {"coordination": 3.2, "bond_A": 2.111, "bader_charge_e": -1.38, "mean_born_charge_e": -2.59}}, "largest_shear_stress_that_the_held_shape_leaves_GPa": 1.2, "anions'_mean_tetragonal_shift_along_a_b_c_A": [0.26, 0.1, 0.02], "vacancies'_and_guest_anions'_sites": [{"what": "anion vacancy", "bonded_sites": ["Hf", "Hf", "Hf", "Si"], "nearest_dopant_A": 2.1}], "effective_polar_frequency_per_cm": 137, "ions'_part_of_the_permittivity_33": {"linear": 126.1, "between fields of ±1 MV/cm": 74.1}}}, "monoclinic (P2₁/c)": {"mean_static_permittivity": {"r²SCAN+rVV10": 18.2, "r²SCAN": 18.6, "PBEsol": 19.0, "LDA": 18.1, "HSE06": 17.8}, "static_permittivity's_principal_values": {"r²SCAN+rVV10": [15.2, 18.8, 20.6], "r²SCAN": [15.5, 19.0, 21.3], "PBEsol": [15.8, 19.4, 21.8], "LDA": [15.1, 18.6, 20.6], "HSE06": [15.0, 18.2, 20.2]}, "mean_optical_permittivity": {"r²SCAN+rVV10": 4.48, "r²SCAN": 4.44, "PBEsol": 4.84, "LDA": 4.88, "HSE06": 4.17}, "Hill_bulk_and_shear_moduli_GPa": {"r²SCAN+rVV10": [162, 80]}, "gap_eV": {"r²SCAN+rVV10": 4.66, "r²SCAN": 4.71, "PBEsol": 4.08, "LDA": 4.04, "HSE06": 5.86}, "lattice_constants_A": {"r²SCAN+rVV10": [5.308, 5.148, 5.202], "r²SCAN": [5.35, 5.17, 5.197], "PBEsol": [5.313, 5.15, 5.201], "LDA": [5.241, 5.098, 5.173], "HSE06": [5.352, 5.18, 5.194]}, "what_explains_them_in_r²SCAN+rVV10": {"angles_deg": [90.0, 90.0, 99.0], "volume_per_cation_site_A3": 35.1, "density_g_per_cm3": 9.594, "by_element": {"La": {"coordination": 6.5, "bond_A": 2.364, "bader_charge_e": 2.14, "mean_born_charge_e": 4.25, "shift_against_O_pm_per_MV_per_cm": 0.66}, "Hf": {"coordination": 6.5, "bond_A": 2.12, "bader_charge_e": 2.72, "mean_born_charge_e": 5.1, "shift_against_O_pm_per_MV_per_cm": 0.62}, "Si": {"coordination": 4.0, "bond_A": 1.668, "bader_charge_e": 3.31, "mean_born_charge_e": 4.01, "shift_against_O_pm_per_MV_per_cm": -0.41}, "O": {"coordination": 3.2, "bond_A": 2.099, "bader_charge_e": -1.37, "mean_born_charge_e": -2.55}}, "largest_shear_stress_that_the_held_shape_leaves_GPa": 3.0, "vacancies'_and_guest_anions'_sites": [{"what": "anion vacancy", "bonded_sites": ["Hf", "Hf", "Si"], "nearest_dopant_A": 2.1}], "effective_polar_frequency_per_cm": 327, "ions'_part_of_the_permittivity_33": {"linear": 14.3, "between fields of ±1 MV/cm": 14.4}}}}, "changes": {"from": "HfO2, stress-free", "the polar phase's mean static permittivity": {"r²SCAN+rVV10": 1.4, "r²SCAN": 1.5, "PBEsol": 1.4, "LDA": 1.4, "HSE06": 1.7, "methods_agree_on_the_sign": "yes"}, "the polar phase's e33, in C/m²": {"r²SCAN+rVV10": 0.18, "r²SCAN": 0.12, "PBEsol": 0.19, "LDA": 0.2, "HSE06": 0.1, "methods_agree_on_the_sign": "yes"}, "the polar phase's d33 with its plane clamped, in pm/V": {"r²SCAN+rVV10": 0.13, "r²SCAN": -0.02, "PBEsol": 0.2, "LDA": 0.23, "HSE06": -0.09, "methods_agree_on_the_sign": "no"}, "the tetragonal phase's mean static permittivity": {"r²SCAN+rVV10": 5.2, "r²SCAN": -85.0, "PBEsol": -18.5, "LDA": -23.2, "HSE06": -48.1, "methods_agree_on_the_sign": "no"}, "the monoclinic phase's mean static permittivity": {"r²SCAN+rVV10": 0.9, "r²SCAN": 1.0, "PBEsol": 0.8, "LDA": 0.6, "HSE06": 0.8, "methods_agree_on_the_sign": "yes"}}, "r²SCAN+rVV10_structure_of_the_polar_phase": {"cell_A": [[10.535, 0.0, 0.0], [0.0, 10.122, 0.0], [0.0, 0.0, 10.174]], "fractional_positions": {"La": "0.9886 0.9976 0.9998; 0.5029 0.5047 0.5081", "Hf": "0.9828 0.9908 0.5007; 0.0086 0.7511 0.7474; 0.0147 0.7580 0.2514; 0.9748 0.4907 0.9950; 0.9937 0.4972 0.4872; 0.0209 0.2508 0.7466; 0.0168 0.2602 0.2530; 0.7607 0.9867 0.7495; 0.7642 0.9929 0.2559; 0.7347 0.7647 0.0175; 0.7343 0.7595 0.5064; 0.7637 0.4879 0.2510; 0.7250 0.2618 0.9973; 0.7388 0.2536 0.4989; 0.4794 0.9947 0.0019; 0.4853 0.0010 0.5001; 0.4943 0.7686 0.7508; 0.5122 0.7619 0.2490; 0.4797 0.4909 0.0063; 0.5130 0.2556 0.7566; 0.5149 0.2575 0.2532; 0.2588 0.9912 0.7501; 0.2656 0.9914 0.2513; 0.2276 0.7507 0.9976; 0.2300 0.7622 0.4995; 0.2641 0.4889 0.7521; 0.2655 0.4904 0.2515; 0.2308 0.2650 0.0071; 0.2398 0.2597 0.5004", "Si": "0.8141 0.4625 0.7095", "O": "0.8513 0.8379 0.8692; 0.8786 0.8514 0.6249; 0.8674 0.8550 0.3797; 0.8697 0.8452 0.1372; 0.8989 0.5782 0.7994; 0.8194 0.5738 0.5698; 0.9284 0.5904 0.3172; 0.8086 0.5880 0.0662; 0.8496 0.3568 0.8527; 0.9040 0.3585 0.6169; 0.8695 0.3543 0.3717; 0.8812 0.3581 0.1179; 0.9222 0.0912 0.7976; 0.8147 0.0860 0.5665; 0.9325 0.0906 0.3222; 0.8016 0.1008 0.0860; 0.6099 0.8666 0.8789; 0.6255 0.9116 0.6251; 0.6146 0.8853 0.3813; 0.6298 0.8996 0.1299; 0.6019 0.6694 0.6246; 0.6735 0.6478 0.3400; 0.5695 0.6589 0.0737; 0.5931 0.3779 0.8906; 0.6762 0.3880 0.6572; 0.6297 0.3813 0.3727; 0.6298 0.3941 0.1303; 0.6718 0.1418 0.8332; 0.5658 0.1745 0.5712; 0.6744 0.1484 0.3331; 0.5581 0.1602 0.0763; 0.3540 0.8595 0.8770; 0.3803 0.8645 0.6234; 0.3639 0.8564 0.3766; 0.3865 0.8573 0.1241; 0.4347 0.5967 0.8311; 0.3154 0.6118 0.5938; 0.4231 0.5982 0.3068; 0.3104 0.5891 0.0707; 0.3545 0.3604 0.8799; 0.3815 0.3510 0.6358; 0.3660 0.3521 0.3728; 0.3794 0.3545 0.1284; 0.4272 0.0887 0.8227; 0.3174 0.0919 0.5731; 0.4316 0.0888 0.3215; 0.3118 0.0892 0.0717; 0.1176 0.8767 0.8620; 0.1279 0.8929 0.6229; 0.1136 0.8952 0.3748; 0.1438 0.8765 0.1334; 0.1616 0.6403 0.8291; 0.0627 0.6609 0.5715; 0.1732 0.6519 0.3318; 0.0528 0.6610 0.0661; 0.1045 0.3862 0.8758; 0.1411 0.3953 0.6234; 0.1201 0.3910 0.3745; 0.1289 0.4084 0.1255; 0.1740 0.1495 0.8336; 0.0712 0.1578 0.5707; 0.1822 0.1573 0.3235; 0.0717 0.1790 0.0835"}}, "notes_on_the_results": {"doubts": ["Of two searches for the stress-free polar phase, before any neutral vacancy was added, the less distorted cell was kept, which lay 11% of the way to another phase or variant. The other, at 39%, was 2 meV per formula unit lower in r²SCAN+rVV10.", "In every method the tetragonal cell has distorted with the cell's own period, and only 47 to 63% of the Hf and Zr that could have eight bonds keep them. That can halve its permittivity.", "In r²SCAN+rVV10 the tetragonal cell would deform if it were wholly free, so its permittivity is only that of a held cell. The other methods weren't tested for that.", "The tetragonal phase's ions don't respond linearly to fields of ±1 MV/cm in r²SCAN+rVV10, so its linear values may hold only for much smaller ones.", "The methods disagree widely on the tetragonal phase's mean static permittivity: from 33.0 to 84.8."]}, "run_times": ["one phase's search with PET-MAD, and its r²SCAN+rVV10 relaxations in our DFT code, 6 runs (95 atoms): 932 to 3,084 s each on 8 vCPUs (AMD EPYC, Intel Xeon).", "r²SCAN+rVV10 relaxations and responses to fields and strains, for 3 phases, in our DFT code (95 atoms): 10,832 s on 16 vCPUs (Intel Xeon).", "the phases relaxed again in r²SCAN, in our DFT code, with steps from PET-MAD (95 atoms): 381 s on 8 vCPUs (Intel Xeon).", "r²SCAN relaxations and responses to fields and strains, for 3 phases, in our DFT code (95 atoms): 5,609 s on 16 vCPUs (Intel Xeon).", "the phases relaxed again in PBEsol, in our DFT code, with steps from PET-MAD (95 atoms): 154 s on 8 vCPUs (AMD EPYC).", "PBEsol relaxations and responses to fields and strains, for 3 phases, in our DFT code (95 atoms): 1,604 s on 16 vCPUs (AMD EPYC).", "the phases relaxed again in LDA, in our DFT code, with steps from PET-MAD (95 atoms): 215 s on 8 vCPUs (Intel Xeon).", "LDA relaxations and responses to fields and strains, for 3 phases, in our DFT code (95 atoms): 1,764 s on 16 vCPUs (Intel Xeon).", "HSE06 relaxations and responses to fields and strains, for 3 phases, in our DFT code (95 atoms): 21,334 s on 16 vCPUs (AMD EPYC)."]}